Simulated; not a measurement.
{"formula": "KCa4(BO3)3", "space_group": "Ama2", "property": "point defect", "of": {"defect": "Si on B's site", "site": ["B", "4b", 0.25, 0.3267, 0.8184]}, "method": {"name": "HSE06 supercell at one k-point, with the atoms held where r²SCAN left them after a search in PBEsol, and corrected for its size", "program": "VASP 6.6.1, with our DFT code for the band gap and the permittivities, and pydefect 0.10.1 for the correction"}, "notes": ["Only the nearest neighbours are listed, so longer bonds may be left out.", "The remaining notes are on the crystal's structure and ground state.", "The gap in r²SCAN is typically 20 to 30% too narrow, by our tests."], "caution": "Some of these results are doubtful; see the notes after them.", "structure": {"cell": {"a": 10.602, "b": 11.477, "c": 6.508}, "sites": [["K", "4b", 0.25, 0.0812, 0.0005], ["Ca", "4a", 0, 0, 0.469], ["Ca", "4b", 0.25, 0.3468, 0.2413], ["Ca", "8c", 0.0288, 0.2866, 0.6102], ["B", "4a", 0, 0, 0.8963], ["B", "4b", 0.25, 0.1211, 0.4438], ["B", "4b", 0.25, 0.3267, 0.8184], ["O", "4a", 0, 0, 0.1063], ["O", "4b", 0.25, 0.0342, 0.586], ["O", "4b", 0.25, 0.3523, 0.6134], ["O", "8c", 0.0264, 0.3983, 0.2909], ["O", "8c", 0.1376, 0.1657, 0.3636], ["O", "8c", 0.1379, 0.3087, 0.924]], "relaxed_in": "r²SCAN", "starting_structure": "a measured one from the Crystallography Open Database"}, "values": {"host_band_gap_eV": 6.49, "stable_charges": [1, -1], "transition_levels": [{"charges": "+1/-1", "above_valence_band_eV": 4.78, "below_conduction_band_eV": 1.71}]}, "ground_state": {"method": "r²SCAN", "program": "our DFT code", "energy_above_hull_meV_per_atom": 0, "magnetic_order": "none"}, "notes_on_the_results": {"notes": ["Charges from +1 to −1 were calculated, in a supercell of 102 atoms whose images lie 10.6 Å apart. There, at one mean-value k-point, away from Γ, VASP relaxed 13 defect structures with PBEsol, and then, with r²SCAN, the best at each charge that the defect held. A relaxation stops, often at its first step in the second functional, once it is predicted to gain under 4 meV more in the first or 8 meV in the second, and that gain is counted. One that runs out of steps may have up to 50 meV left. The size correction (after Kumagai and Oba) uses a static permittivity of 9 to 25 by axis. Of three sites it is on the one that is lowest at a charge of +1, by 0.12 and 2.24 eV in PBEsol. Its other charges were started only there, and on another site its levels may differ.", "VASP then ran HSE06 on three of the defect's structures and on the perfect cell, with the atoms held. Those are the states that were stable in r²SCAN or might become so, and the hybrid hasn't tested any other charge. The valence-band top is the perfect cell's highest level, moved by r²SCAN's step from its k-point to the true top, and the gap of 6.5 eV is HSE06's by our DFT code.", "As the Fermi level rises through the gap, the defect's charge goes from +1 to −1. (+1/−1) lies 4.78 eV above the valence-band top and 1.71 eV below the conduction-band bottom. It takes more than one electron at once (negative U), and there the charge 0 lies 0.67 eV higher.", "Counting from the valence-band top, the study from r²SCAN's energies, in the same gap, has (+1/−1) at 4.69 eV.", "At a charge of +1, it has 4 O at 1.59 to 1.69 Å, where B had 3 O at 1.38 Å, and lies 0.5 Å off the site, and one O atom has moved 0.9 Å towards the defect's site. At a charge of −1, it has 3 O at 1.64 to 1.68 Å, where B had 3 O at 1.38 Å, and lies 0.9 Å off the site.", "HSE06 often makes so wide a gap too narrow, by a few tenths of an eV or, in the widest, by over 2 eV, so levels may lie further from one edge or both than is given, and one just inside the true gap may be missed."], "on_the_method": {"known_error": "Twenty donors' levels were 0.13 eV from measured ones on average, but the eight deeper than 0.1 eV were 0.3 off and the worst 1.2."}}, "run_times": {"this_property": ["Our DFT code, r²SCAN single point (34 atoms, 24 k-points): 20 s on 4 vCPUs (AMD EPYC).", "Our DFT code, HSE06 single point with band energies (34 atoms, 18 k-points, bands at 3 k-points): 2.5 min on 16 vCPUs (AMD EPYC).", "Our DFT code, r²SCAN single point with band energies (34 atoms, 75 k-points, bands at 4 k-points): 12 s on 16 vCPUs (AMD EPYC).", "Our DFT code, r²SCAN DFPT Γ-point phonons, permittivity and Born charges with their ground state (34 atoms, 24 k-points, further k-points of its own for the field's response): 1.7 min on 16 vCPUs (AMD EPYC).", "pydefect, finite-size charge corrections, 14 runs: 2 to 4 s each on 4 vCPUs, summing to 38 s.", "Its runs, timed or not, include those on the perfect crystal, and the semilocal search for the defect's structures."]}}